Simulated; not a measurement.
{"formula": "SrNiPtSi2", "space_group": "I-4m2", "property": "electric field gradients and quadrupole couplings", "method": {"name": "r²SCAN", "program": "dft", "known_error": "In our tests on 74 crystals, 83 quadrupole couplings of various elements lay typically 10% from the measured ones, and within 25% four times in five, though small ones can be far off."}, "notes": ["Spin–orbit coupling is left out, which can move the gradients at and beside Pt. In our tests it moved some heavy elements' by next to nothing, and Bi's in Bi₂Se₃ by over half."], "caution": "Some of these results are doubtful; see the notes after them.", "values": {"sites": null}, "structure": {"cell": {"a": 4.158, "c": 10.159}, "sites": [["Sr", "2a", 0, 0, 0], ["Ni", "2c", 0, 0.5, 0.25], ["Pt", "2d", 0, 0.5, 0.75], ["Si", "4e", 0, 0, 0.3677]], "relaxed_in": "r²SCAN", "starting_structure": "a calculated one from the Alexandria database"}, "ground_state": {"method": "r²SCAN", "program": "dft", "energy_above_hull_meV_per_atom": 102, "magnetic_order": "none"}, "notes_on_the_results": {"notes": ["The gradients are for atoms at rest. Vzz is the tensor's principal value of largest size, in 10²¹ V/m², and η its asymmetry. None is given as a value, since a gradient at Pt didn't settle.", "The gradient at Pt didn't settle, since its Vzz of about +0.24 changes by 0.37 on a coarser mesh of k-points.", "Vzz at other sites: Sr −2.41, Ni +0.41, Si +2.36. Vzz at Ni is unsure, since it changes much with the k-points.", "At another element's site that isn't called unsure, a coarser mesh of k-points may change the gradient by up to a quarter, or by 0.04 × 10²¹ V/m² where it is small."]}, "run_times": {"this_property": ["r²SCAN single point with electric field gradients, 2 runs (5 atoms, 800 eV cutoff): 84 s (2,025 k-points) and 2.9 min (4,608 k-points) on 4 vCPUs (Intel Xeon)."]}}